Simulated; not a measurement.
{"formula": "K3Pr2HoS6", "space_group": "C2/m", "property": "electric field gradients and quadrupole couplings", "method": {"name": "r²SCAN+rVV10", "program": "our DFT code", "known_error": "In our tests on 74 crystals, 83 quadrupole couplings of various elements lay typically 10% from the measured ones, and within 25% four times in five, though small ones can be far off."}, "notes": ["The gradients are for atoms at rest. Vzz is the tensor's principal value of largest size. A coupling is the size of eQVzz/h, for the isotope's tabulated quadrupole moment Q (Stone, IAEA, INDC(NDS)-0833, 2021). A site's number counts its element's sites in the structure's order.", "Any hyperfine field from the 4f moments of Pr and Ho is left out.", "The remaining notes are on the crystal's structure and ground state.", "Pr and Ho are calculated as trivalent, with their 4f electrons held in the core, so those moments and levels are left out. Their PAW files are pslibrary's, regenerated with an added f projector that was set by agreement with VASP.", "The gap in r²SCAN+rVV10 is usually too narrow, but the 4f levels that are left out, above all Pr's and Tb's, can really lie inside a wide gap, and make the real one narrower still."], "structure": {"cell": {"a": 7.167, "b": 12.413, "c": 7.666, "beta": 108.18}, "sites": [["K", "2a", 0, 0, 0], ["K", "4g", 0, 0.3319, 0], ["Pr", "4h", 0, 0.1665, 0.5], ["Ho", "2d", 0, 0.5, 0.5], ["S", "4i", 0.2485, 0, 0.7092], ["S", "8j", 0.2304, 0.3393, 0.7092]], "relaxed_in": "r²SCAN+rVV10", "starting_structure": "a calculated one from the Alexandria database"}, "values": {"sites": {"K1": {"Vzz_1e21_V_per_m2": -1.62, "asymmetry": 0.21, "Vzz_axis": "at 42° to its shortest bond (to S)", "isotope": "39K", "quadrupole_coupling_size_MHz": 2.37, "highest_NQR_line_MHz": 1.19}, "K2": {"Vzz_1e21_V_per_m2": -1.49, "asymmetry": 0.02, "Vzz_axis": "at 40° to its shortest bond (to S)", "isotope": "39K", "quadrupole_coupling_size_MHz": 2.18, "highest_NQR_line_MHz": 1.09}, "Pr": {"Vzz_1e21_V_per_m2": null}, "Ho": {"Vzz_1e21_V_per_m2": null}, "S1": {"Vzz_1e21_V_per_m2": 0.61, "asymmetry": 0.0, "isotope": "33S", "quadrupole_coupling_size_MHz": 1.02, "highest_NQR_line_MHz": 0.512}, "S2": {"Vzz_1e21_V_per_m2": 0.6, "asymmetry": 0.07, "isotope": "33S", "quadrupole_coupling_size_MHz": 1.01, "highest_NQR_line_MHz": 0.505}}}, "ground_state": {"method": "r²SCAN+rVV10", "program": "our DFT code", "energy_above_hull_meV_per_atom": 6, "magnetic_order_without_4f_moments": "none"}, "notes_on_the_results": {"notes": ["In 10²¹ V/m², Vzz comes out as +4.91 (asymmetry 0.01) at Pr and +2.27 (asymmetry 0.04) at Ho. That isn't given as a value, since the 4f electrons are frozen as a round shell, which leaves out their own gradient."]}, "run_times": {"this_property": ["Our DFT code, r²SCAN+rVV10 single point with electric field gradients (12 atoms, 120 k-points): 9 s on 16 vCPUs (Intel Xeon)."]}}